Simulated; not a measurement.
{"formula": "AgGaS2", "space_group": "Pna2_1", "property": "point defect", "of": {"defect": "Mg on Ga's site"}, "method": {"name": "r²SCAN supercell at one k-point, searched from several starting structures in PBEsol, corrected for its size, and set against HSE06's band edges", "program": "VASP 6.6.1, with our DFT code for the band edges and the permittivity, and pydefect 0.10.1 for the correction", "known_error": "Twenty-four acceptors' levels were 0.26 eV from measured ones on average, and mostly too deep; formation energies were 0.5 eV off for Schottky and Frenkel pairs, nearly all in halides, and a like calculation of neutral oxygen vacancies was 0.8 eV off."}, "notes": ["Charges from +1 to −1 were calculated, in a supercell of 64 atoms whose images lie 12.3 Å apart. There, at one mean-value k-point, away from Γ, VASP relaxed nine defect structures with PBEsol, and then, with r²SCAN, the best at each charge that the defect held. A relaxation stops, often at its first step in the second functional, once it is predicted to gain under 4 meV more in the first or 8 meV in the second, and that gain is counted. One that runs out of steps may have up to 50 meV left. The size correction (after Kumagai and Oba) uses a static permittivity of 8.7 to 9.1 by axis.", "The remaining notes are on the crystal's structure and ground state.", "r²SCAN puts Cu's and Ag's filled d levels too high, so such a compound's gap is typically 0.6 to 1.1 eV too narrow, and can close."], "caution": "Some of these results are doubtful; see the notes after them.", "structure": {"cell": {"a": 6.631, "b": 8.043, "c": 6.478}, "sites": [["Ag", "4a", 0.0856, 0.1263, 0], ["Ga", "4a", 0.0689, 0.6261, 0.008], ["S", "4a", 0.0589, 0.6083, 0.6545], ["S", "4a", 0.1001, 0.1404, 0.6097]], "relaxed_in": "r²SCAN", "starting_structure": "a guess, made by putting other elements into another crystal's structure, and relaxing or resizing it with learned potentials"}, "values": {"host_band_gap_eV": 2.38, "stable_charges": [1, 0, -1], "transition_levels": [{"charges": "+1/0", "above_valence_band_eV": 0.06, "below_conduction_band_eV": 2.33}, {"charges": "0/-1", "above_valence_band_eV": 0.12, "below_conduction_band_eV": 2.26, "kind": "shallow acceptor"}], "formation_energy_with_fermi_level_at_valence_band_top_eV": {"+1": 1.22, "0": 1.27, "-1": 1.39}, "formation_energy_with_fermi_level_in_mid_gap_eV": 0.2, "growth_for_these_energies": {"favours_the_defect": "most", "chemical_potentials_from_elements_at_0_K_eV": {"Mg": -3.32, "Ga": -2.28}, "in_equilibrium_with": ["solid Ag₉GaS₆ (structure by analogy)", "solid AgS₂ (structure by analogy)", "solid MgS from the Materials Project"]}}, "ground_state": {"method": "r²SCAN", "program": "our DFT code", "energy_above_hull_meV_per_atom": 0, "magnetic_order": "none"}, "notes_on_the_results": {"notes": ["Aligned by the mean electrostatic potential, HSE06's valence-band top lies 0.48 eV below r²SCAN's, and its conduction-band bottom 0.22 eV above r²SCAN's, whose gap is 1.68 eV with the supercell's settings. Unless it is said below, a deep level stays put while those edges move, so its depth changes by that edge's shift.", "The level (0/−1) is shallow: no deeper state of its hole was found by a search that began in PBEsol, and a hydrogen-like model with a calculated band mass of 0.7 free-electron masses binds it by roughly 0.12 eV.", "At a charge of −1, it has 4 S at 2.38 to 2.40 Å, where Ga had 4 S at 2.29 Å. At a charge of +1, it has 4 S at 2.33 to 2.50 Å, where Ga had 4 S at 2.29 Å, and lies 0.6 Å off the site, and 2 S atoms have moved 0.9 Å off their sites, and two S have formed a bond of 2.13 Å.", "With the Fermi level less than 0.99 eV below the conduction-band bottom its energy is below zero, so it would form until it had pushed the Fermi level back.", "The level (+1/0) lies so near the valence-band top that the charge +1 may not be stable. This Mg has no valence electron left to give once the defect's charge is −1, so at +1 the further holes are on the host's atoms. Only the nearest neighbours are listed, so longer bonds may be left out.", "Another form of this crystal is 3 meV per atom lower, so this one may be unstable to a distortion that this supercell can't hold."]}, "run_times": {"this_property": ["Our DFT code, r²SCAN single point (16 atoms, 36 k-points): 17 s on 4 vCPUs (AMD EPYC).", "Our DFT code, HSE06 single point with band energies (16 atoms, 36 k-points, bands at 1 k-point): 1.8 min on 16 vCPUs (AMD EPYC).", "Our DFT code, r²SCAN single point with band energies (16 atoms, 64 k-points, bands at 4 k-points): 21 s on 4 vCPUs (AMD EPYC).", "Our DFT code, r²SCAN DFPT Γ-point phonons, permittivity and Born charges with their ground state (16 atoms, 48 k-points, further k-points of its own for the field's response): 1.9 min on 16 vCPUs (AMD EPYC).", "pydefect, finite-size charge corrections, 8 runs: 2 s each on 4 vCPUs (Intel Xeon), summing to 16 s.", "Its runs, timed or not, include those on the perfect crystal, and any on an element, but not those behind its hull of competing phases."]}}